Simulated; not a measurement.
{"series": "Ions by the loss of Cl from TiF₄₋ₙClₙ, in the gas", "what_changes": "the number of F ligands that Cl replaces, n", "about": "These values are gathered from the members' own records, and the series may have further members that aren't given here. A pair of members is compared in the methods that have both. The methods disagree on it if two put it in opposite orders, each by more than any stated margin, and it's otherwise too close to tell if one is within that margin. Signs are counted likewise. A percentage is null where the mean size is within the margin. Agreement between methods doesn't show that they're right.", "quantities": [{"quantity": "the threshold at 0 K of dissociative attachment, with the electron on what is lost, in eV", "methods_and_checks": ["A threshold is the least energy that an electron has to bring for the parts at rest, with no barrier or resonance calculated, and a negative one means that the step gives out energy. Single points in PySCF, in a triple-zeta basis with diffuse functions (quadruple zeta for CCSD(T)), on ωB97X-D3(BJ) structures, with a shared spin–orbit shift and, unless the value is vertical, zero-point energy. A member may never have been made. Each ion has the lowest form that any start reached. Other isomers weren't searched for, and may lie lower. Thresholds of attachment aren't checked against measurements."], "members": [{"member": "e⁻ + TiF3Cl → TiF3 + Cl⁻", "ωB97M-V": 0.31, "PBE0-D3(BJ)": 0.49, "r²SCAN-D4": 0.81, "B2GP-PLYP-D3(BJ)": 0.55, "CCSD(T)": 0.55}, {"member": "e⁻ + TiF2Cl2 → TiF2Cl + Cl⁻", "ωB97M-V": 0.18, "PBE0-D3(BJ)": 0.39, "r²SCAN-D4": 0.71, "B2GP-PLYP-D3(BJ)": 0.49, "CCSD(T)": 0.47}, {"member": "e⁻ + TiFCl3 → TiFCl2 + Cl⁻", "note": "ωB97M-V is 0.36 eV from CCSD(T) for this value, so the main value is unsure.", "ωB97M-V": 0.08, "PBE0-D3(BJ)": 0.31, "r²SCAN-D4": 0.64, "B2GP-PLYP-D3(BJ)": 0.47, "CCSD(T)": 0.44}, {"member": "e⁻ + TiCl4 → TiCl3 + Cl⁻", "note": "ωB97M-V is 0.41 eV from CCSD(T) for this value, so the main value is unsure. CCSD(T) is unsure, since its triples move it by 0.64 eV for this value.", "ωB97M-V": 0.03, "PBE0-D3(BJ)": 0.27, "r²SCAN-D4": 0.58, "B2GP-PLYP-D3(BJ)": 0.51, "CCSD(T)": 0.44}], "agreement": {"margin": 0.05, "all methods": {"on_each_member's_sign": {"agree": 3, "disagree": 0, "too_close_to_tell": 1}, "on_each_pair's_order": {"agree": 2, "disagree": 0, "too_close_to_tell": 4}}, "PBE0-D3(BJ) against ωB97M-V": {"on_each_member's_sign": {"agree": 3, "disagree": 0, "too_close_to_tell": 1}, "on_each_pair's_order": {"agree": 5, "disagree": 0, "too_close_to_tell": 1}, "mean_difference": 0.215, "mean_absolute_difference_as_percent_of_the_mean_size": 143.3, "mean_absolute_difference_in_changes_between_members_as_percent_of_their_mean_size": 21.3}, "r²SCAN-D4 against ωB97M-V": {"on_each_member's_sign": {"agree": 3, "disagree": 0, "too_close_to_tell": 1}, "on_each_pair's_order": {"agree": 5, "disagree": 0, "too_close_to_tell": 1}, "mean_difference": 0.535, "mean_absolute_difference_as_percent_of_the_mean_size": 356.7, "mean_absolute_difference_in_changes_between_members_as_percent_of_their_mean_size": 21.3}, "B2GP-PLYP-D3(BJ) against ωB97M-V": {"on_each_member's_sign": {"agree": 3, "disagree": 0, "too_close_to_tell": 1}, "on_each_pair's_order": {"agree": 2, "disagree": 0, "too_close_to_tell": 4}, "mean_difference": 0.355, "mean_absolute_difference_as_percent_of_the_mean_size": 236.7, "mean_absolute_difference_in_changes_between_members_as_percent_of_their_mean_size": 85.1}, "CCSD(T) against ωB97M-V": {"on_each_member's_sign": {"agree": 3, "disagree": 0, "too_close_to_tell": 1}, "on_each_pair's_order": {"agree": 3, "disagree": 0, "too_close_to_tell": 3}, "mean_difference": 0.325, "mean_absolute_difference_as_percent_of_the_mean_size": 216.7, "mean_absolute_difference_in_changes_between_members_as_percent_of_their_mean_size": 61.7}}}, {"quantity": "the threshold at 0 K of dissociative ionisation, in eV", "methods_and_checks": ["A threshold is the least energy that an electron has to bring for the parts at rest, with no barrier or resonance calculated, and a negative one means that the step gives out energy. Single points in PySCF, in a triple-zeta basis with diffuse functions (quadruple zeta for CCSD(T)), on ωB97X-D3(BJ) structures, with a shared spin–orbit shift and, unless the value is vertical, zero-point energy. A member may never have been made. Each ion has the lowest form that any start reached. Other isomers weren't searched for, and may lie lower. The check that follows covers only the members that are marked as within it. On 16 measured thresholds of dissociative ionisation (of halomethanes, three hydrides and three carbonyls), ωB97M-V is off by a mean of 0.25 eV (2.1%), which passes the limit of 3% that was set beforehand, as do its trends."], "members": [{"member": "e⁻ + TiF3Cl → TiF3⁺ + Cl + 2 e⁻", "ωB97M-V": 13.37, "PBE0-D3(BJ)": 13.38, "r²SCAN-D4": 13.43, "B2GP-PLYP-D3(BJ)": 13.42, "CCSD(T)": 13.47}, {"member": "e⁻ + TiF2Cl2 → TiF2Cl⁺ + Cl + 2 e⁻", "ωB97M-V": 13.16, "PBE0-D3(BJ)": 13.16, "r²SCAN-D4": 13.21, "B2GP-PLYP-D3(BJ)": 13.19, "CCSD(T)": 13.24}, {"member": "e⁻ + TiFCl3 → TiFCl2⁺ + Cl + 2 e⁻", "ωB97M-V": 12.97, "PBE0-D3(BJ)": 12.95, "r²SCAN-D4": 13.01, "B2GP-PLYP-D3(BJ)": 12.97, "CCSD(T)": 13.03}, {"member": "e⁻ + TiCl4 → TiCl3⁺ + Cl + 2 e⁻", "ωB97M-V": 12.79, "PBE0-D3(BJ)": 12.77, "r²SCAN-D4": 12.82, "B2GP-PLYP-D3(BJ)": 12.77, "CCSD(T)": 12.82}], "agreement": {"margin": 0.05, "all methods": {"on_each_member's_sign": {"agree": 4, "disagree": 0}, "on_each_pair's_order": {"agree": 6, "disagree": 0}}, "PBE0-D3(BJ) against ωB97M-V": {"on_each_member's_sign": {"agree": 4, "disagree": 0}, "on_each_pair's_order": {"agree": 6, "disagree": 0}, "mean_difference": -0.0075, "mean_absolute_difference_as_percent_of_the_mean_size": 0.1, "mean_absolute_difference_in_changes_between_members_as_percent_of_their_mean_size": 5.7}, "r²SCAN-D4 against ωB97M-V": {"on_each_member's_sign": {"agree": 4, "disagree": 0}, "on_each_pair's_order": {"agree": 6, "disagree": 0}, "mean_difference": 0.045, "mean_absolute_difference_as_percent_of_the_mean_size": 0.3, "mean_absolute_difference_in_changes_between_members_as_percent_of_their_mean_size": 5.2}, "B2GP-PLYP-D3(BJ) against ωB97M-V": {"on_each_member's_sign": {"agree": 4, "disagree": 0}, "on_each_pair's_order": {"agree": 6, "disagree": 0}, "mean_difference": 0.015, "mean_absolute_difference_as_percent_of_the_mean_size": 0.2, "mean_absolute_difference_in_changes_between_members_as_percent_of_their_mean_size": 12.4}, "CCSD(T) against ωB97M-V": {"on_each_member's_sign": {"agree": 4, "disagree": 0}, "on_each_pair's_order": {"agree": 6, "disagree": 0}, "mean_difference": 0.0675, "mean_absolute_difference_as_percent_of_the_mean_size": 0.5, "mean_absolute_difference_in_changes_between_members_as_percent_of_their_mean_size": 11.9}}}, {"quantity": "the threshold at 0 K of dissociative attachment, with the electron on what remains, in eV", "methods_and_checks": ["A threshold is the least energy that an electron has to bring for the parts at rest, with no barrier or resonance calculated, and a negative one means that the step gives out energy. Single points in PySCF, in a triple-zeta basis with diffuse functions (quadruple zeta for CCSD(T)), on ωB97X-D3(BJ) structures, with a shared spin–orbit shift and, unless the value is vertical, zero-point energy. A member may never have been made. Each ion has the lowest form that any start reached. Other isomers weren't searched for, and may lie lower. Thresholds of attachment aren't checked against measurements."], "members": [{"member": "e⁻ + TiF3Cl → TiF3⁻ + Cl", "note": "In the reference determinant of CCSD(T), TiF3⁻ is a mixture of spins (⟨S²⟩ is 0.57, against 0.00 for a pure singlet), which makes CCSD(T) less sure.", "ωB97M-V": 2.83, "PBE0-D3(BJ)": 3.12, "r²SCAN-D4": 3.52, "B2GP-PLYP-D3(BJ)": 3.14, "CCSD(T)": 3.09}, {"member": "e⁻ + TiF2Cl2 → TiF2Cl⁻ + Cl", "note": "CCSD(T) is unsure, since its triples move it by 0.77 eV for this value. The singlet of TiF2Cl⁻ lies too close to its triplet to be sure of its spin.", "ωB97M-V": 2.31, "PBE0-D3(BJ)": 2.5, "r²SCAN-D4": 3.04, "B2GP-PLYP-D3(BJ)": 2.62, "CCSD(T)": 2.66}, {"member": "e⁻ + TiFCl3 → TiFCl2⁻ + Cl", "note": "ωB97M-V is 0.45 eV from CCSD(T) for this value, so the main value is unsure. CCSD(T) is unsure, since its triples move it by 0.88 eV for this value.", "ωB97M-V": 1.83, "PBE0-D3(BJ)": 2.08, "r²SCAN-D4": 2.64, "B2GP-PLYP-D3(BJ)": 2.26, "CCSD(T)": 2.28}, {"member": "e⁻ + TiCl4 → TiCl3⁻ + Cl", "note": "ωB97M-V is 0.57 eV from CCSD(T) for this value, so the main value is unsure. CCSD(T) is unsure, since its triples move it by 1.02 eV for this value.", "ωB97M-V": 1.43, "PBE0-D3(BJ)": 1.76, "r²SCAN-D4": 2.32, "B2GP-PLYP-D3(BJ)": 2.01, "CCSD(T)": 2.0}], "agreement": {"margin": 0.05, "all methods": {"on_each_member's_sign": {"agree": 4, "disagree": 0}, "on_each_pair's_order": {"agree": 6, "disagree": 0}}, "PBE0-D3(BJ) against ωB97M-V": {"on_each_member's_sign": {"agree": 4, "disagree": 0}, "on_each_pair's_order": {"agree": 6, "disagree": 0}, "mean_difference": 0.265, "mean_absolute_difference_as_percent_of_the_mean_size": 12.6, "mean_absolute_difference_in_changes_between_members_as_percent_of_their_mean_size": 9.8}, "r²SCAN-D4 against ωB97M-V": {"on_each_member's_sign": {"agree": 4, "disagree": 0}, "on_each_pair's_order": {"agree": 6, "disagree": 0}, "mean_difference": 0.78, "mean_absolute_difference_as_percent_of_the_mean_size": 37.1, "mean_absolute_difference_in_changes_between_members_as_percent_of_their_mean_size": 14.5}, "B2GP-PLYP-D3(BJ) against ωB97M-V": {"on_each_member's_sign": {"agree": 4, "disagree": 0}, "on_each_pair's_order": {"agree": 6, "disagree": 0}, "mean_difference": 0.407, "mean_absolute_difference_as_percent_of_the_mean_size": 19.4, "mean_absolute_difference_in_changes_between_members_as_percent_of_their_mean_size": 19.9}, "CCSD(T) against ωB97M-V": {"on_each_member's_sign": {"agree": 4, "disagree": 0}, "on_each_pair's_order": {"agree": 6, "disagree": 0}, "mean_difference": 0.407, "mean_absolute_difference_as_percent_of_the_mean_size": 19.4, "mean_absolute_difference_in_changes_between_members_as_percent_of_their_mean_size": 22.0}}}]}